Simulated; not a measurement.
{"title": "On bare CoO(100), one Co atom takes 1 CH₃COO", "sort": "removal by an acid", "process": "A model of a step in thermal atomic layer etching. Materials and reagents are varied systematically, so this pair needn't be a known or workable etch.", "surface": "bare CoO(100). The reacting atom is one of the top Co atoms, chosen for its low coordination. It starts with 5 O as neighbours.", "notation": "Each energy is that of its equation's right side less the left, so it's negative where energy is released. What isn't in square brackets is a gas.", "series": [{"series": "On oxides, a metal atom takes 1 CH₃COO", "what_changes": "the surface", "here": "bare CoO(100)"}, {"series": "On the (100) face of a rock-salt oxide, a metal atom takes 1 CH₃COO", "what_changes": "the compound", "here": "CoO"}, {"series": "On bare CoO(100), one Co atom takes 1 of an anionic ligand", "what_changes": "the ligand", "here": "CH₃COO"}, {"series": "On bare CoO(100), one Co atom takes one CH₃COO after another", "what_changes": "their number", "here": 1}], "method": {"slab": "The slab was cut from the crystal, at r²SCAN+rVV10's lattice, as a stoichiometric and nonpolar one whose ending the learned potential PET-MAD chose. Both its sides were relaxed in r²SCAN+rVV10 before its lowest atoms were held. Its ions start in high spin, in an antiferromagnetic order. The searches for lower electronic states keep that order, and no Hubbard U is used. For this record DFT relaxed all but the 32 held atoms of the slab's 128 (Co₆₄O₆₄), in a periodic cell of 11.94 by 12.27 Å at 76° (1.42 nm²) that is 25 Å high.", "dft": "Plane-wave PAW DFT in our DFT code, with a cutoff of 570 eV (around which the plane waves fade out), the Γ point alone, Gaussian smearing of 0.02 eV and a dipole correction. Each gas is one molecule in a box, at the same cutoff. Structures were converged on r²SCAN+rVV10's own forces, to 0.03 eV/Å unless a doubt says otherwise, by our optimiser, in which a learned potential only chooses the next point. Each energy is then a single point with a search for lower electronic states, magnetic ones included. The values in HSE06-D3(BJ), rev-vdW-DF2 and RPBE are such single points on r²SCAN+rVV10's structures, and not those methods' own minima or saddles. RPBE has no dispersion term, so can put a state that dispersion binds, as it does a large adsorbed molecule, far too high.", "search": "Each changed surface was searched with the potential PET-MAD-S 1.6, learned from r²SCAN without spin, with D3(BJ) added, in 432 relaxations from random starts, short hot dynamics, ligands placed anew, hops of anions and hops of protons. That potential was shown Mg in place of Co, and Zn for the reacting atom. The lowest forms were then annealed and ranked again by a second learned potential, for further starts. Only forms in which every ligand is whole and bonded to the reacting atom, and no other metal atom has moved by over 1.6 Å, were counted. Those counts include a deeper search, from new starts and with more moves of anions, for the surface with 1 CH₃COO on its Co atom and 1 H on its O atoms. Molecules' shapes and spins were searched with the learned potential OrbMol-v2. DFT relaxed the lowest one or few of each, and its own lowest is given. A lower form may exist."}, "known_errors": ["This sort missed our check against whether acetylacetone etches oxide powders continuously, a little or not at all, which tests only an order. Over 9 cases, the energy of an atom's whole removal from one flat face in r²SCAN+rVV10 put 7 of 20 like pairs (35%) in the measured order, where the mark was 75% and chance gives 50%. So these energies alone don't tell which oxides an acid etches. No other acid was tested. Split afterwards, 4 of 6 pairs of one valence were right, but only 3 of the other 14. The likely reason is that these energies lack the entropy of the gas that is used up, and so favour a metal that takes more ligands.", "A search with twice the effort and another seed led DFT to a form of one of the changed surfaces over 0.1 eV lower in 11 of 46 repeated cases (by up to 1.33 eV). Those repeats were made without any deeper search. On halides, slabs with 1.5 to 2.1 times the atoms changed 12 cases' energies by 0.076 eV on average (2.1% of their mean size), and by at most 0.22. VASP, on the same structures and where it found the same total moments, changed 26 cases' energies by 0.035 eV on average (1.3% of their mean size), and by at most 0.18. A finer k-mesh changed 24 cases' energies by 0.007 eV on average (0.2% of their mean size), and by at most 0.08.", "With two or more ligands on the atom, one search alone can miss a far lower form. ", "Molecules and crystals passed our check of the changes between like cases, against measured or tabulated enthalpies, which include the vibrations that these energies lack. r²SCAN+rVV10's mean errors, with their shares of the enthalpies' mean size, were 0.17 eV (5%) for 19 sublimations of halides, 0.10 eV (9%) for 13 gaseous dimers and adducts, 0.31 eV (33%) for 9 gas reactions that each exchange two to four F for Cl (half of it from InF₃ alone) and 0.33 eV (35%) for 4 reactions that form gaseous acetylacetonates. In the first two groups its values mostly lie above the enthalpies. On r²SCAN+rVV10's structures the four shares were 4, 8, 50 and 52% in HSE06-D3(BJ); 11, 10, 39 and 46% in rev-vdW-DF2; 43, 42, 41 and 53% in RPBE; 4, 5, 35 and 24% in ωB97M-V.", "Energies are electronic ones, extrapolated to no smearing, with no zero-point, thermal or entropy terms and no spin–orbit coupling. They hold for this slab and coverage, and the slab's size wasn't varied for this case.", "These are differences between minima. No barrier was calculated, nor any decomposition of the ligands, and each gas is the one written molecule, though some would condense or form larger ones."], "values": [{"quantity": "energy to take up the last ligand from its acid", "definition": "[the starting surface] + CH₃COOH → [the surface with 1 CH₃COO on its Co atom and 1 H on its O atoms]", "eV": {"r²SCAN+rVV10": -1.57, "HSE06-D3(BJ)": -1.46, "rev-vdW-DF2": -1.38, "RPBE": -0.48}, "agreement": "The 3 methods with dispersion agree on the sign, and span 0.19 eV, or 12% of r²SCAN+rVV10's value. RPBE, without dispersion, has the same sign as r²SCAN+rVV10."}], "notes": ["In rev-vdW-DF2 a slab has next to no gap where r²SCAN+rVV10 gives it one, so those values are less sure.", "HSE06-D3(BJ)'s values are less sure, since the program warned of the starting surface and the surface with 1 CH₃COO on its Co atom and 1 H on its O atoms (dispersion reference change).", "D3's coefficients for Co switch near these structures, by a step of about 0.08 eV for each such atom, so HSE06-D3(BJ)'s values, and any that build on them, are less sure."], "states": {"about": "All of these are r²SCAN+rVV10's, unless a key names another method. An atom's number is its place in the cell, and a bonded neighbour is any atom within about 1.3 times the sum of the covalent radii. Atoms' moments are Hirshfeld's. A slab's gap and edges are those of the whole thin slab at its k-points, surface states and underside included, so they aren't the material's own. The dipole is the whole cell's, and is positive where its positive end is on top. Numbers differ from state to state. Positions are those of the reacting atom, its ligands and their bonded neighbours, or of the atoms around a vacancy, with the vacuum along +z.", "each": [{"state": "the starting surface", "formula": "Co₆₄O₆₄", "bonded_neighbours_Å": {"Co55": "O103 2.09, O106 2.09, O81 2.10, O108 2.12, O105 2.12"}, "bonds_that_tie_it_to_the_surface_Å": {"Co55": [2.09, 2.09, 2.1, 2.12, 2.12]}, "bader_charges_e": {"Co55": 1.3}, "moments_muB": {"cell": 0.0, "Co55": 2.58, "sizes on the other Co": "2.53 to 2.58"}, "gap_eV": {"r²SCAN+rVV10": 1.05, "HSE06-D3(BJ)": 3.11}, "band_edges_from_the_vacuum_eV": {"r²SCAN+rVV10": {"highest_filled": -4.02, "lowest_empty": -2.96}, "HSE06-D3(BJ)": {"highest_filled": -5.07, "lowest_empty": -1.96}}, "dipole_e_Å": -0.01, "positions_Å": "Co55 2.99 6.04 12.30; O81 2.99 5.98 10.21; O103 1.49 7.51 12.33; O105 1.49 4.53 12.33; O106 4.48 7.51 12.33; O108 4.48 4.53 12.33"}, {"state": "the surface with 1 CH₃COO on its Co atom and 1 H on its O atoms", "formula": "Co₆₄C₂H₄O₆₆", "other_starts_relaxed_by_dft_lie_higher_by_eV": [0.04, 0.04], "bonded_neighbours_Å": {"Co55": "O129 2.01, O108 2.05, O81 2.11, O105 2.13, O106 2.21", "H136": "O103 0.97"}, "bonds_that_tie_it_to_the_surface_Å": {"Co55": [2.05, 2.11, 2.13, 2.21]}, "ligands'_bonds_to_metal_atoms_Å": ["CH₃COO: O129–Co55 2.01, O132–Co56 2.00"], "rise_from_its_starting_place_Å": 0.12, "bader_charges_e": {"Co55": 1.34, "O129": -1.27, "O132": -1.27, "sum over the ligands": -0.74}, "moments_muB": {"cell": 0.0, "Co55": 2.58, "sizes on the other Co": "2.53 to 2.58"}, "gap_eV": {"r²SCAN+rVV10": 1.05, "HSE06-D3(BJ)": 3.14}, "band_edges_from_the_vacuum_eV": {"r²SCAN+rVV10": {"highest_filled": -3.94, "lowest_empty": -2.89}, "HSE06-D3(BJ)": {"highest_filled": -5.07, "lowest_empty": -1.93}}, "dipole_e_Å": 0.04, "positions_Å": "Co55 3.07 5.90 12.43; Co56 3.05 9.09 12.43; O81 2.95 6.01 10.32; O103 1.17 7.51 12.54; O105 1.48 4.49 12.34; O106 4.58 7.50 12.24; O108 4.53 4.46 12.32; O129 3.04 6.38 14.38; C130 3.26 7.50 14.93; C131 3.71 7.48 16.36; O132 3.08 8.62 14.37; H133 2.91 7.05 16.98; H134 4.57 6.83 16.46; H135 3.94 8.48 16.72; H136 1.56 7.49 13.43"}, {"state": "CH₃COOH", "formula": "C₂H₄O₂", "bonded_neighbours_Å": {"H1": "O2 0.97"}, "bader_charges_e": {"H1": 0.59, "O5": -1.23}}]}, "run_times": ["r²SCAN+rVV10 relaxation in our DFT code, with the learned potential PET-MAD choosing the steps, 4 runs (128 to 136 atoms): 1,036 to 6,969 s each on 16 vCPUs (AMD EPYC, Intel Xeon).", "r²SCAN+rVV10 single point in our DFT code, with a search for lower electronic states, 4 runs (128 to 136 atoms): 737 to 1,949 s each on 16 vCPUs (AMD EPYC, Intel Xeon, Intel Xeon 6975P-C).", "search for low forms with the learned potential PET-MAD and D3(BJ), 4 runs (129 to 136 atoms): 817 to 2,428 s each on 16 vCPUs (AMD EPYC, Intel Xeon).", "search for low forms with the learned potential PET-MAD and D3(BJ) (128 atoms): 2,340 s on 32 vCPUs (AMD EPYC).", "rev-vdW-DF2 single point in our DFT code, with a search for lower electronic states, 2 runs (128 to 136 atoms): 273 to 414 s each on 16 vCPUs (AMD EPYC).", "RPBE single point in our DFT code, with a search for lower electronic states, 2 runs (128 to 136 atoms): 866 to 876 s each on 16 vCPUs (AMD EPYC).", "HSE06-D3(BJ) single point in our DFT code, with a search for lower electronic states (128 atoms): 78 s on one H200.", "anneals by molecular dynamics, and relaxations with a learned potential, and not DFT (136 atoms): 127 s on one shared H100.", "HSE06-D3(BJ) single point in our DFT code, with a search for lower electronic states (136 atoms): 110 s on one H100.", "search for a molecule's low forms with the learned potential OrbMol-v2 (8 atoms): 14 s on 8 vCPUs (Intel Xeon).", "r²SCAN+rVV10 relaxation of a molecule in our DFT code, with the learned potential OrbMol-v2 choosing the steps (8 atoms): 18 s on 16 vCPUs (AMD EPYC).", "r²SCAN+rVV10 single point of a molecule in our DFT code, with a search for lower electronic states (8 atoms): 40 s on 8 vCPUs (AMD EPYC).", "rev-vdW-DF2 single point of a molecule in our DFT code, with a search for lower electronic states (8 atoms): 25 s on 8 vCPUs (AMD EPYC).", "RPBE single point of a molecule in our DFT code, with a search for lower electronic states (8 atoms): 12 s on 8 vCPUs (AMD EPYC).", "HSE06-D3(BJ) single point of a molecule in our DFT code, with a search for lower electronic states (8 atoms): 28 s on 8 vCPUs (AMD EPYC).", "ωB97M-V single point of a molecule in our DFT code, with a search for lower electronic states (8 atoms): 117 s on 8 vCPUs (AMD EPYC)."]}